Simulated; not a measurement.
{"formula": "Y2Co3Ge", "space_group": "R-3m", "property": "relaxed structure and formation energy", "method": {"name": "r²SCAN", "program": "dft", "known_error": "On magnetic metals in our tests, it missed measured formation enthalpies by 0.08 eV per atom and volumes by 2% on average. Its competing phases and elements may have used any of our builds. Put on one zero, their energies agreed within 0.13 meV per atom in nine of ten, but about one magnetic run in fifty ended in another state."}, "notes": ["A learned potential took the relaxation's first steps, and DFT finished it. No distortion of lower symmetry was looked for, except any that an order of spins or orbitals brings, so the crystal may be unstable against one.", "The hull is built from a list of measured and predicted phases of these elements, in the same method. Most of those were relaxed by a learned potential and then loosely by DFT, which in a few left the potential's cell as it was.", "In our tests the cohesive energies of 22 transition metals missed by 0.4 eV per atom on average, and a compound carries its elements' errors in proportion.", "The states at the Fermi level are averaged over about 0.1 eV.", "The formation energy is relative to hcp Y (ferromagnetic in r²SCAN, unlike the real metal; the moments lower that metal by about 40 meV per Y atom), ferromagnetic fcc Co (lower in r²SCAN than its usual form) and diamond Ge.", "Our list of phases has no other structure of this formula, so none was compared.", "r²SCAN puts the magnetic metals Cr, Fe and Co too low in energy beside many of their compounds, so one that has been made can seem unstable, most of all where that element is among its competing phases. In our tests, the formation energies of CoSb, Co₂P, Zr₂Co, HfCo₂, FeGe, FeSi and Cr₃Si lay about 0.1 to 0.2 eV per atom above measured ones, but those of Pt's alloys with Cr or Fe (CrPt₃, FePt, FePt₃ and Fe₃Pt) lay about as far below.", "r²SCAN can give a metal moments that are too large, or that the real one lacks, and can choose the wrong order."], "values": {"formation_energy_eV_per_atom": -0.29, "energy_above_hull_meV_per_atom": 166, "cohesive_energy_eV_per_atom": 4.67, "band_gap_eV": 0.0, "states_at_fermi_level_per_eV_per_atom": 0.68, "unenhanced_sommerfeld_coefficient_mJ_per_K2_per_mol_of_atoms": 1.6, "density_g_per_cm3": 7.13, "volume_Å3_per_atom": 16.58, "magnetic_order": "ferromagnetic", "kind_of_order_is_decided_in_this_method": true, "net_moment_μB_per_formula_unit": 3.74, "dimensions_of_bonding": 3, "is_polar": false, "nearest_neighbours_Å": {"Co–Co": 2.55, "Co–Ge": 2.65, "Y–Co": 2.99}, "neighbours": {"Y": "9 Co (6 at 2.99 and 3 at 3.21 Å), 3 Ge at 3.02 Å and 4 Y (1 at 3.11 and 3 at 3.22 Å)", "Co": "4 Co at 2.55 Å, 2 Ge at 2.65 Å and 6 Y (4 at 2.99 and 2 at 3.21 Å) [icosahedron]", "Ge": "6 Co at 2.65 Å and 6 Y at 3.02 Å [icosahedron]"}, "lowest_mixture_of_other_formulas": [{"formula": "Y4Ge3", "space_group": "I-43d", "share_of_atoms": 0.389, "formation_energy_eV_per_atom": -1.013, "structure_is_by_analogy": true}, {"formula": "Y3Co8", "space_group": "Im-3m", "share_of_atoms": 0.318, "formation_energy_eV_per_atom": -0.14, "structure_is_by_analogy": true}, {"formula": "YCo11", "space_group": "I4_1/amd", "share_of_atoms": 0.293, "formation_energy_eV_per_atom": -0.06, "structure_is_from": "our own calculations"}], "energy_above_that_mixture_meV_per_atom": 166}, "structure": {"cell": {"a": 5.107, "c": 13.208}, "sites": [["Y", "6c", 0, 0, 0.3822], ["Co", "9d", 0.5, 0, 0.5], ["Ge", "3a", 0, 0, 0]], "relaxed_in": "r²SCAN", "before_relaxation": {"source": "a calculated one from the Open Quantum Materials Database", "space_group": "R-3m", "cell": {"a": 5.276, "c": 11.783}, "sites": [["Y", "6c", 0, 0, 0.3738], ["Co", "9d", 0.5, 0, 0.5], ["Ge", "3a", 0, 0, 0]]}}, "notes_on_the_results": {"notes": ["The relaxed crystal is itself among the listed phases, one built by analogy with a form of Y₂Rh₃Ge."]}, "run_times": {"relaxation_and_ground_state": ["The learned potential PET-OMat, first guess at the structure, which DFT may not use (6 atoms): 11 s on 4 vCPUs (Intel Xeon).", "r²SCAN single point, 10 runs: from 9 s (6 atoms, 448 k-points, light settings) to 50 s (6 atoms, 1,024 k-points, spin-polarised) on 4 vCPUs (Intel Xeon), summing to 4.2 min.", "r²SCAN single point, 11 runs (spin-polarised): from 6 s (12 atoms, 512 k-points) to 42 s (24 atoms, 256 k-points) on 16 vCPUs, summing to 3.2 min.", "r²SCAN relaxation, 6 runs (spin-polarised): from 15 s (6 atoms, 432 k-points, 4 steps) to 86 s (24 atoms, 256 k-points, 5 steps) on 16 vCPUs (Intel Xeon), summing to 3.8 min.", "r²SCAN single point with band energies (6 atoms, 1,024 k-points, bands at 247 k-points, spin-polarised): 13 s on 16 vCPUs (Intel Xeon).", "Together these used 2.2 vCPU-hours."]}}